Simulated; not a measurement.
{"formula": "Sr2MgAu3Sn4", "space_group": "P-4m2", "property": "Bader charges", "method": {"name": "r²SCAN, with Bader's analysis of the density", "program": "our DFT code", "known_error": "In our tests on over 100 crystals, our DFT code's and VASP's mean charges of an element differed by 0.01 e in the median, and by about 0.3 e at most, in perchlorates, where our DFT code's match a calculation with all the electrons."}, "notes": ["Sites are numbered by element in the order of the structure's list, and are given only where an element's atoms differ by 0.05 e or more.", "A Bader charge is not an oxidation state: in a salt it's usually smaller, and in an alloy it also counts how the atoms share the space.", "Our own script averages the atoms' charges, and gives any maximum of the density on a bond between two like atoms of a non-metal or metalloid to those atoms.", "Electrons between the atoms, as in an electride, count as an atom's unless the density has a maximum there.", "The values leave out spin–orbit coupling.", "The remaining notes are on the crystal's structure and ground state.", "r²SCAN puts grey tin, the reference for Sn, about 0.1 eV per atom too far below white tin, the metal (against the real difference in Mehl et al., arXiv:2010.07168). So a metal's formation energy can be about 0.1 eV too high for each Sn atom, as our fit to measured intermetallics also finds, with a wide scatter. That changes its energy above the hull only where elemental Sn is a competing phase."], "values": {"mean_charges_e": {"Sr": 1.44, "Mg": 1.52, "Au": -1.16, "Sn": -0.23}, "charges_of_unlike_sites_e": {"Sn1": 0.26, "Sn2": 0.27, "Sn3": -0.72}, "mean_basin_volumes_Å3": {"Sr": 20.4, "Mg": 7.3, "Au": 29.9, "Sn": 28.8}}, "structure": {"cell": {"a": 4.579, "c": 12.072}, "sites": [["Sr", "2g", 0, 0.5, 0.2518], ["Mg", "1a", 0, 0, 0], ["Au", "1b", 0.5, 0.5, 0], ["Au", "2g", 0, 0.5, 0.6381], ["Sn", "1c", 0.5, 0.5, 0.5], ["Sn", "1d", 0, 0, 0.5], ["Sn", "2g", 0, 0.5, 0.8605]], "relaxed_in": "r²SCAN", "starting_structure": "a calculated one from the Alexandria database"}, "ground_state": {"method": "r²SCAN", "program": "our DFT code", "energy_above_hull_meV_per_atom": 42, "magnetic_order": "none"}, "run_times": {"this_property": ["Our DFT code, r²SCAN single point with Bader charges (10 atoms, 384 k-points): 42 s on 4 vCPUs (AMD EPYC)."]}}